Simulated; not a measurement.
{"material": "amorphous Si₀.₆Zr₀.₄O₂ on Ge", "family": "amorphous insulators on silicon, germanium and other cubic channels", "design": {"channel": "Ge", "host": "Si", "guest": "Zr", "share": 0.4, "nitrogen": 0}, "what": "one cell of amorphous Si₀.₆Zr₀.₄O₂", "formula": "Zr14O70Si21", "method": "Quenched from the melt with the learned potential PET-MAD, which also gave the vibrations, and relaxed with its cell in r²SCAN (our DFT code). The gap with vibrations is from one snapshot, so its difference from the gap at rest is noisy. A gap is at Γ. It passes over one filled level for every 20 anions, and up to as many empty ones that are spread over fewer than ten atoms. The optical permittivity is from r²SCAN in VASP.", "check_against_measurements": {"summary": "This method failed its check, against internal photoemission from one group on 12 channels and photoemission from seven groups on silicon. Between channels, a change in the insulator's conduction edge over the channel's valence edge was 0.68 eV off (root mean square), where 0.5 was allowed and predicting no change gives 0.70. A change of insulator was 0.69 eV off for electrons, against 0.64, and 0.87 for holes, against 0.92. Without silica, both were about twice as far off as predicting no change. Against internal photoemission, the conduction edges of insulators other than silica lay 0.5 eV too low on silicon, on average, and 0.5 eV too high on germanium. Barriers for holes were 0.7 eV too high on average, and Al₂O₃'s and HfO₂'s on silicon 0.9 to 2.3 eV too high. Nine of the alloy channels weren't compared, SiGe among them. The channel's gap, which the barrier for electrons subtracts, is unchecked, as are the density, the permittivity and the bonds.", "properties": {}}, "caveats": ["By our own rule, a cell is partly crystallised if its cations' strongest Bragg peak is over half a perfect crystal's. Glassy ones have 0.15 to 0.4 of it, and some lie between.", "The hybrid's gaps of these glasses can miss those of real films by about 2 eV either way. Silica's is 9.9 eV against a measured 8.9 (Afanas'ev and Stesmans, 2000)."], "quench_ps": 13.8, "partly_crystallised": false, "density_g_cm3": 3.279, "optical_permittivity_zz": 2.868, "gap_ev": {"r2scan": 5.358, "hse06": 6.553, "dielectric_dependent_pbe0": 8.361, "dielectric_dependent_pbe0_with_vibrations": 7.849}, "cations": {"Si": {"anions_around": 4.0, "median_bond_angstrom": 1.624}, "Zr": {"anions_around": 5.714, "median_bond_angstrom": 2.103}}, "largest_force_left_ev_angstrom": 0.047, "structure_from_learned_potential": {"lattice_angstrom": [[11.546, 0.0, 0.0], [0.0, 11.546, 0.0], [0.0, 0.0, 11.546]], "sites_fractional": [["O", 0.8169, 0.7357, 0.2036], ["Si", 0.9299, 0.2612, 0.1387], ["Zr", 0.7563, 0.8278, 0.3618], ["O", 0.6382, 0.5847, 0.8204], ["Si", 0.1247, 0.5242, 0.5527], ["Si", 0.4945, 0.8069, 0.7449], ["O", 0.9448, 0.7914, 0.3687], ["O", 0.6926, 0.5392, 0.1912], ["O", 0.0408, 0.5871, 0.2308], ["O", 0.3714, 0.8009, 0.3677], ["O", 0.1615, 0.0241, 0.6242], ["O", 0.1776, 0.8751, 0.9343], ["O", 0.7864, 0.8829, 0.9689], ["Zr", 0.1889, 0.1764, 0.5477], ["O", 0.0587, 0.2627, 0.7793], ["Zr", 0.1385, 0.2298, 0.9286], ["Si", 0.2607, 0.6938, 0.6896], ["Zr", 0.9585, 0.5895, 0.9021], ["Si", 0.5118, 0.4849, 0.449], ["Si", 0.2605, 0.8762, 0.3218], ["O", 0.7744, 0.2531, 0.7445], ["O", 0.3014, 0.2106, 0.1658], ["O", 0.0512, 0.6338, 0.5047], ["O", 0.6002, 0.7572, 0.3614], ["O", 0.7435, 0.9751, 0.2762], ["Si", 0.472, 0.7132, 0.3229], ["Zr", 0.3636, 0.3518, 0.0884], ["O", 0.7719, 0.4561, 0.6393], ["O", 0.1773, 0.7961, 0.2436], ["Zr", 0.5572, 0.23, 0.4326], ["O", 0.8754, 0.0744, 0.6185], ["O", 0.8849, 0.1345, 0.1784], ["O", 0.8055, 0.2678, 0.5167], ["O", 0.6237, 0.7709, 0.6982], ["O", 0.5807, 0.5587, 0.5457], ["Zr", 0.0164, 0.7566, 0.1986], ["O", 0.9839, 0.2656, 0.008], ["Si", 0.5716, 0.4736, 0.8777], ["Zr", 0.472, 0.6848, 0.0193], ["O", 0.028, 0.2222, 0.5281], ["O", 0.2397, 0.5748, 0.6184], ["O", 0.699, 0.2037, 0.3045], ["O", 0.6011, 0.4008, 0.371], ["Zr", 0.8059, 0.2867, 0.9074], ["Si", 0.9033, 0.1664, 0.5162], ["O", 0.7839, 0.9334, 0.7639], ["O", 0.5286, 0.3261, 0.132], ["O", 0.2857, 0.3085, 0.9433], ["O", 0.4646, 0.7112, 0.1832], ["Si", 0.0312, 0.3996, 0.7717], ["O", 0.486, 0.5142, 0.9866], ["O", 0.1808, 0.9187, 0.4297], ["O", 0.4518, 0.1316, 0.5525], ["O", 0.887, 0.0998, 0.3954], ["O", 0.1575, 0.4462, 0.4429], ["Si", 0.1854, 0.7364, 0.9351], ["O", 0.6443, 0.0536, 0.6312], ["Si", 0.7412, 0.3213, 0.6299], ["Zr", 0.4353, 0.3001, 0.6764], ["O", 0.808, 0.3274, 0.1071], ["O", 0.3064, 0.6955, 0.9866], ["O", 0.0171, 0.9013, 0.0994], ["Si", 0.8, 0.1021, 0.286], ["O", 0.0984, 0.4767, 0.8678], ["O", 0.0433, 0.4542, 0.644], ["O", 0.4555, 0.1606, 0.3201], ["O", 0.0146, 0.3238, 0.2279], ["O", 0.6066, 0.2968, 0.5993], ["O", 0.3052, 0.9937, 0.2571], ["O", 0.4839, 0.4211, 0.7832], ["Si", 0.1449, 0.9001, 0.564], ["Zr", 0.1244, 0.451, 0.2727], ["Si", 0.8386, 0.9866, 0.8901], ["O", 0.5229, 0.8056, 0.8857], ["O", 0.8304, 0.6896, 0.5308], ["O", 0.4347, 0.3745, 0.4953], ["O", 0.1437, 0.0792, 0.0007], ["O", 0.4595, 0.9329, 0.6943], ["O", 0.266, 0.4562, 0.1784], ["O", 0.8476, 0.678, 0.7965], ["O", 0.856, 0.587, 0.0351], ["O", 0.6628, 0.3795, 0.927], ["O", 0.1735, 0.6923, 0.8008], ["Si", 0.508, 0.063, 0.6654], ["Si", 0.7677, 0.9858, 0.6306], ["Si", 0.9599, 0.7389, 0.5006], ["Zr", 0.711, 0.7654, 0.8695], ["O", 0.9014, 0.4249, 0.8315], ["O", 0.3962, 0.7088, 0.7256], ["O", 0.0704, 0.6879, 0.0029], ["O", 0.2678, 0.28, 0.6556], ["O", 0.6605, 0.6975, 0.0316], ["O", 0.7623, 0.9035, 0.5189], ["Si", 0.0761, 0.9573, 0.9865], ["Si", 0.3225, 0.1323, 0.2804], ["O", 0.796, 0.1134, 0.9253], ["O", 0.2343, 0.806, 0.6139], ["Si", 0.7563, 0.6404, 0.1203], ["O", 0.9783, 0.9794, 0.8858], ["Zr", 0.7117, 0.6122, 0.6411], ["Zr", 0.6674, 0.3703, 0.205], ["O", 0.4476, 0.5802, 0.3683], ["O", 0.4789, 0.1546, 0.7662], ["O", 0.2396, 0.1745, 0.3849], ["O", 0.0145, 0.8448, 0.5769]]}, "structure_after_r2scan": {"lattice_angstrom": [[11.378, -0.159, 0.469], [-0.159, 11.527, 0.14], [0.469, 0.14, 11.556]], "sites_fractional": [["O", 0.8186, 0.7311, 0.2016], ["Si", 0.9311, 0.267, 0.1126], ["Zr", 0.7533, 0.8234, 0.3585], ["O", 0.652, 0.5759, 0.8134], ["Si", 0.1293, 0.5466, 0.5355], ["Si", 0.5021, 0.8009, 0.7523], ["O", 0.9446, 0.8057, 0.3628], ["O", 0.6921, 0.5315, 0.2022], ["O", 0.0402, 0.5967, 0.2362], ["O", 0.36, 0.7884, 0.3785], ["O", 0.1252, 0.0301, 0.63], ["O", 0.1825, 0.8805, 0.9138], ["O", 0.7757, 0.8822, 0.9633], ["Zr", 0.1594, 0.1907, 0.5834], ["O", 0.0395, 0.2664, 0.7398], ["Zr", 0.1542, 0.2492, 0.8852], ["Si", 0.2578, 0.7028, 0.6925], ["Zr", 0.9795, 0.5862, 0.9058], ["Si", 0.4922, 0.4704, 0.4639], ["Si", 0.2604, 0.8752, 0.3335], ["O", 0.7827, 0.2573, 0.7309], ["O", 0.2986, 0.2201, 0.2118], ["O", 0.0567, 0.6526, 0.4865], ["O", 0.5922, 0.751, 0.371], ["O", 0.7488, 0.9709, 0.2701], ["Si", 0.465, 0.7025, 0.3349], ["Zr", 0.3605, 0.3449, 0.0998], ["O", 0.7816, 0.4554, 0.6126], ["O", 0.1824, 0.8117, 0.2418], ["Zr", 0.5792, 0.2086, 0.4515], ["O", 0.883, 0.0743, 0.5972], ["O", 0.8925, 0.135, 0.1556], ["O", 0.7879, 0.2546, 0.5004], ["O", 0.632, 0.7647, 0.6954], ["O", 0.5707, 0.5489, 0.5457], ["Zr", 0.0247, 0.7671, 0.1929], ["O", 0.983, 0.2697, 0.9775], ["Si", 0.5724, 0.468, 0.8777], ["Zr", 0.4733, 0.6773, 0.0314], ["O", 0.0211, 0.2433, 0.5017], ["O", 0.2385, 0.5998, 0.6034], ["O", 0.7064, 0.196, 0.299], ["O", 0.5796, 0.3814, 0.3839], ["Zr", 0.8046, 0.2844, 0.8962], ["Si", 0.9028, 0.1699, 0.4924], ["O", 0.7869, 0.9324, 0.7552], ["O", 0.5265, 0.3261, 0.1374], ["O", 0.2939, 0.307, 0.954], ["O", 0.4667, 0.7026, 0.195], ["Si", 0.0211, 0.4035, 0.7521], ["O", 0.4851, 0.5105, 0.9895], ["O", 0.1716, 0.9062, 0.4437], ["O", 0.4565, 0.1283, 0.5765], ["O", 0.8971, 0.1026, 0.3734], ["O", 0.165, 0.4642, 0.43], ["Si", 0.1933, 0.744, 0.9388], ["O", 0.6527, 0.0597, 0.6264], ["Si", 0.7415, 0.3217, 0.62], ["Zr", 0.4307, 0.2938, 0.6985], ["O", 0.8021, 0.324, 0.0947], ["O", 0.3124, 0.7102, 0.9918], ["O", 0.0259, 0.9116, 0.088], ["Si", 0.8088, 0.0987, 0.2709], ["O", 0.1068, 0.4485, 0.8498], ["O", 0.0423, 0.4762, 0.6323], ["O", 0.4678, 0.1606, 0.3437], ["O", 0.0102, 0.3351, 0.1988], ["O", 0.602, 0.3028, 0.6053], ["O", 0.3181, 0.9991, 0.2847], ["O", 0.4825, 0.424, 0.7869], ["Si", 0.126, 0.902, 0.5783], ["Zr", 0.1172, 0.4568, 0.2653], ["Si", 0.8367, 0.9853, 0.8805], ["O", 0.5301, 0.7884, 0.8894], ["O", 0.8238, 0.6875, 0.5191], ["O", 0.4043, 0.3792, 0.5385], ["O", 0.1442, 0.0944, 0.9596], ["O", 0.4714, 0.9317, 0.717], ["O", 0.2646, 0.4686, 0.1667], ["O", 0.8791, 0.6855, 0.817], ["O", 0.8675, 0.5743, 0.0411], ["O", 0.6555, 0.3683, 0.9204], ["O", 0.1765, 0.6762, 0.8156], ["Si", 0.5167, 0.0634, 0.6841], ["Si", 0.7729, 0.9839, 0.6217], ["Si", 0.9552, 0.7468, 0.4919], ["Zr", 0.7246, 0.7568, 0.8644], ["O", 0.8965, 0.4375, 0.8237], ["O", 0.3952, 0.7147, 0.721], ["O", 0.0765, 0.6915, 0.0156], ["O", 0.2574, 0.2421, 0.7206], ["O", 0.6695, 0.6817, 0.03], ["O", 0.7594, 0.9029, 0.5128], ["Si", 0.0799, 0.9676, 0.965], ["Si", 0.3306, 0.1355, 0.3184], ["O", 0.7921, 0.1111, 0.9126], ["O", 0.2163, 0.8251, 0.6457], ["Si", 0.7615, 0.6319, 0.1226], ["O", 0.978, 0.975, 0.8728], ["Zr", 0.6991, 0.6018, 0.6286], ["Zr", 0.6627, 0.3611, 0.2104], ["O", 0.437, 0.5679, 0.3814], ["O", 0.4932, 0.1542, 0.7853], ["O", 0.2507, 0.1651, 0.4362], ["O", 0.9935, 0.8411, 0.5858]]}, "run_times": ["r²SCAN and HSE06 on the channel's crystal in our DFT code (8 atoms): 44 s on 16 vCPUs (Intel Xeon).", "melt, quench and vibrations of the glass with PET-MAD, 6 runs (105 atoms): 914 to 1,838 s each on 4 vCPUs (AMD EPYC, Intel Xeon).", "r²SCAN relaxation of the glass in our DFT code, 6 runs (105 atoms): 167 to 313 s each on 16 vCPUs (AMD EPYC).", "levels of the glass in our DFT code, once with HSE06 and twice with dielectric-dependent PBE0, 6 runs (105 atoms): 193 to 270 s each on 16 vCPUs (AMD EPYC).", "melt and quench of the insulator on the channel with PET-MAD, 10 runs (239 atoms): 1,004 to 1,331 s each on 16 vCPUs (AMD EPYC).", "r²SCAN relaxation of the stack in our DFT code, 10 runs (239 atoms): 202 to 715 s each on 16 vCPUs (AMD EPYC, Intel Xeon)."]}